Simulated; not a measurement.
{"formula": "Ba2HfTiSe6", "space_group": "R-3m", "property": "orbital make-up of the electronic states", "method": {"name": "r²SCAN+rVV10, with Löwdin's projections of the states", "program": "our DFT code", "known_error": "In our tests on 61 crystals, our DFT code and VASP agreed within 0.05 eV on a centre and 1 point on a share nine times in ten, but another choice of orbitals often changes a share by 10 to 60% of itself, and typically moves a centre by 0.1 eV, or by 0.3 for an early metal's d and 0.7 for a metal's p."}, "notes": ["Our DFT code projects the states on free atoms' orbitals, made orthogonal by Löwdin's method, and our own script averages over energy, so counts and shares are approximate.", "A shell's centre is the mean energy of the middle 80% of its filled states, over all its element's atoms, and its marks are the means around their 10% and 90% points. Its count includes its share of the bonds, so a formally empty shell has one too.", "Energies are from the Fermi level, and states are counted down to −17 eV. A shell may have gaps between its marks, so its centre is a mean and needn't be a level. Weight in a distant band can pull a mark far out, and the centre too.", "Densities of states are of both spins, and are converged to about 5%, except beside narrow peaks and in dips. Those at the Fermi level are averaged over about 0.1 eV, so beside a steep edge they take in its tail.", "The rest of the states lies in shells that aren't named, such as most elements' outer s, or in no orbital, as between the atoms. Most metals' empty p shells aren't projected on, so their neighbours' counts and shares take in part of that weight.", "The empty d shell of Ba is projected on for the shares, and not for the counts.", "The d shell of Ba is wide enough to take in part of the neighbours' states, so its weight at the Fermi level can be too high.", "These states are calculated without spin–orbit coupling, which would split Ba 5p, Hf 5d and Se 4p."], "caution": "The crystal's structure or ground state is in some doubt; see the notes after the results.", "values": {"filled_shells": {"Ba 5p": {"electrons_per_atom": 6.0, "centre_eV": -13.47, "lower_mark_eV": -13.9, "upper_mark_eV": -12.7}, "Hf 5d": {"electrons_per_atom": 2.9, "centre_eV": null, "lower_mark_eV": null, "upper_mark_eV": -1.6}, "Ti 3d": {"electrons_per_atom": 2.7, "centre_eV": -3.09, "lower_mark_eV": null, "upper_mark_eV": -1.3}, "Se 4p": {"electrons_per_atom": 4.8, "centre_eV": -2.59, "lower_mark_eV": -4.4, "upper_mark_eV": -0.8}}, "states_at_the_fermi_level_per_eV_per_atom": 0.038, "mean_states_per_eV_per_atom_in_ranges_from_the_fermi_level": {"−1.5 to 0 eV": 0.59, "−0.3 to 0 eV": 0.16, "0 to 0.3 eV": 0.047, "0 to 1.5 eV": 0.4}, "shares_at_the_fermi_level_percent": {"Se 4p": 74, "Ti 3d": 16, "Hf 5d": 6, "Ba 5d": 2, "the rest": 2}, "states_at_the_fermi_level_per_eV_per_atom_of_its_element": {"Ba 5d": 0.004, "Hf 5d": 0.025, "Ti 3d": 0.06, "Se 4p": 0.047}}, "structure": {"cell": {"a": 7.177, "c": 36.339}, "sites": [["Ba", "6c", 0, 0, 0.1241], ["Ba", "6c", 0, 0, 0.2941], ["Hf", "6c", 0, 0, 0.4148], ["Ti", "3a", 0, 0, 0], ["Ti", "3b", 0, 0, 0.5], ["Se", "18h", 0.1633, 0.8367, 0.0403], ["Se", "18h", 0.1646, 0.8354, 0.2077]], "relaxed_in": "r²SCAN+rVV10", "starting_structure": "a calculated one from the Alexandria database"}, "ground_state": {"method": "r²SCAN+rVV10", "program": "our DFT code", "energy_above_hull_meV_per_atom": 60, "magnetic_order": "none"}, "notes_on_the_results": {"notes": ["Part of Hf 5d lies far down, among the s bands, which pull its lower mark down to −11.4 eV, and can pull its centre too, which comes out at −3.96 eV, so neither is given as a value.", "Part of Ti 3d lies far down, among the s bands, which pull its lower mark down to −7.0 eV, so that isn't given as a value.", "Within 1.5 eV of the Fermi level the density of states, per eV and atom and averaged over about 0.1 eV, is highest (0.97) at −0.85 eV. Within 1.5 eV of the Fermi level it is lowest (0.031) at +0.05 eV.", "The remaining notes are on the crystal's structure and ground state.", "The ground state's bands, in r²SCAN+rVV10, touch or overlap only slightly, and that functional can close a real gap."]}, "run_times": {"this_property": ["Our DFT code, r²SCAN+rVV10 single point with density of states, 2 runs (20 atoms, 5×5×5 k-mesh, 11×11×11 k-mesh for the density of states): 1.7 to 2.2 min each on 16 vCPUs (Intel Xeon).", "Of these, the runs added for the analysis of the shells (methods run: r²SCAN+rVV10) used 27 vCPU-minutes.", "Of these, the runs added for the analysis of the Fermi level (methods run: r²SCAN+rVV10) used 35 vCPU-minutes.", "A calculation may also rest on runs that weren't added for it."]}}